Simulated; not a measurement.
{"formula": "CsGeB3O7", "space_group": "Pna2_1", "property": "Bader charges", "method": {"name": "r²SCAN, with Bader's analysis of the density", "program": "our DFT code", "known_error": "In our tests on over 100 crystals, our DFT code's and VASP's mean charges of an element differed by 0.01 e in the median, and by about 0.3 e at most, in perchlorates, where our DFT code's match a calculation with all the electrons."}, "notes": ["Sites are numbered by element in the order of the structure's list, and are given only where an element's atoms differ by 0.05 e or more.", "A Bader charge is not an oxidation state: in a salt it's usually smaller, and in an alloy it also counts how the atoms share the space.", "Our own script averages the atoms' charges, and gives any maximum of the density on a bond between two like atoms of a non-metal or metalloid to those atoms.", "The remaining notes are on the crystal's structure and ground state.", "The gap in r²SCAN is typically 20 to 30% too narrow, by our tests."], "values": {"mean_charges_e": {"Cs": 0.92, "Ge": 2.52, "B": 2.43, "O": -1.53}, "charges_of_unlike_sites_e": {"O1": -1.64, "O2": -1.63, "O3": -1.43, "O4": -1.42, "O5": -1.48, "O6": -1.64, "O7": -1.49}, "mean_basin_volumes_Å3": {"Cs": 37.1, "Ge": 7.6, "B": 1.5, "O": 16.4}}, "structure": {"cell": {"a": 9.58, "b": 9.855, "c": 7.018}, "sites": [["Cs", "4a", 0.0035, 0.1723, 0], ["Ge", "4a", 0.2275, 0.3891, 0.4876], ["B", "4a", 0.0411, 0.718, 0.9531], ["B", "4a", 0.1517, 0.5644, 0.1919], ["B", "4a", 0.1733, 0.509, 0.8612], ["O", "4a", 0.0744, 0.6741, 0.1477], ["O", "4a", 0.0932, 0.6159, 0.8129], ["O", "4a", 0.1043, 0.8507, 0.9147], ["O", "4a", 0.1095, 0.2625, 0.4307], ["O", "4a", 0.1856, 0.5459, 0.3802], ["O", "4a", 0.1997, 0.4767, 0.0523], ["O", "4a", 0.2356, 0.4222, 0.7346]], "relaxed_in": "r²SCAN", "starting_structure": "a measured one from the Crystallography Open Database"}, "ground_state": {"method": "r²SCAN", "program": "our DFT code", "energy_above_hull_meV_per_atom": 0, "magnetic_order": "none"}, "run_times": {"this_property": ["Our DFT code, r²SCAN single point with Bader charges (48 atoms, 72 k-points): 55 s on 16 vCPUs (AMD EPYC)."]}}